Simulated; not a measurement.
{"formula": "Ba3IrPt", "space_group": "R-3m", "property": "orbital make-up of the electronic states", "method": {"name": "r²SCAN+rVV10, with Löwdin's projections of the states", "program": "our DFT code", "known_error": "In our tests on 61 crystals, our DFT code and VASP agreed within 0.05 eV on a centre and 1 point on a share nine times in ten, but another choice of orbitals often changes a share by 10 to 60% of itself, and typically moves a centre by 0.1 eV, or by 0.3 for an early metal's d and 0.7 for a metal's p."}, "notes": ["Our DFT code projects the states on free atoms' orbitals, made orthogonal by Löwdin's method, and our own script averages over energy, so counts and shares are approximate.", "A shell's centre is the mean energy of the middle 80% of its filled states, over all its element's atoms, and its marks are the means around their 10% and 90% points. Its count includes its share of the bonds, so a formally empty shell has one too.", "Energies are from the Fermi level, and states are counted down to −12 eV, or −17 for Ba 5p. A shell may have gaps between its marks, so its centre is a mean and needn't be a level. Weight in a distant band can pull a mark far out, and the centre too.", "Densities of states are of both spins, and are converged to about 5%, except beside narrow peaks and in dips. Those at the Fermi level are averaged over about 0.1 eV, so beside a steep edge they take in its tail.", "The rest of the states lies in shells that aren't named, such as most elements' outer s, or in no orbital, as between the atoms. Most metals' empty p shells aren't projected on, so their neighbours' counts and shares take in part of that weight.", "The empty d shell of Ba is projected on for the shares, and not for the counts.", "The d shell of Ba is wide enough to take in part of the neighbours' states, so its weight at the Fermi level can be too high.", "These states are calculated without spin–orbit coupling, which would split Ba 5p, Ir 5d and Pt 5d.", "The remaining notes are on the crystal's structure and ground state.", "The magnetic orders were compared without spin–orbit coupling, which is strong on Ir, and can change which is lowest.", "r²SCAN+rVV10 can give a metal moments that are too large, or that the real one lacks, and can choose the wrong order."], "caution": "The crystal's structure or ground state is in some doubt; see the notes after the results.", "values": {"filled_shells": {"Ba 5p": {"electrons_per_atom": 6.0, "centre_eV": -13.96, "lower_mark_eV": -14.3, "upper_mark_eV": -13.6}, "Ir 5d": {"electrons_per_atom": 8.2, "centre_eV": -2.57, "lower_mark_eV": -4.3, "upper_mark_eV": -0.7}, "Pt 5d": {"electrons_per_atom": 9.5, "centre_eV": -3.0, "lower_mark_eV": -3.4, "upper_mark_eV": -2.8}}, "states_at_the_fermi_level_per_eV_per_atom": 0.52, "mean_states_per_eV_per_atom_in_ranges_from_the_fermi_level": {"−1.5 to 0 eV": 0.68, "−0.3 to 0 eV": 0.61, "0 to 0.3 eV": 0.58, "0 to 1.5 eV": 0.97}, "shares_at_the_fermi_level_percent": {"Ba 5d": 42, "Ir 5d": 33, "Pt 5d": 1, "the rest": 24}, "states_at_the_fermi_level_per_eV_per_atom_of_its_element": {"Ba 5d": 0.37, "Ir 5d": 0.86, "Pt 5d": 0.039}}, "structure": {"cell": {"a": 4.431, "c": 71.975}, "sites": [["Ba", "6c", 0, 0, 0.029], ["Ba", "6c", 0, 0, 0.1375], ["Ba", "6c", 0, 0, 0.2438], ["Ir", "6c", 0, 0, 0.3333], ["Pt", "6c", 0, 0, 0.4469]], "relaxed_in": "r²SCAN+rVV10", "starting_structure": "a calculated one, made by putting other elements into a structure from the Materials Project or the Crystallography Open Database and relaxing it with the learned potential PET-OMat"}, "ground_state": {"method": "r²SCAN+rVV10", "program": "our DFT code", "energy_above_hull_meV_per_atom": 23, "magnetic_order": "ferromagnetic", "kind_of_order_is_decided_in_this_method": false}, "notes_on_the_results": {"notes": ["Within 1.5 eV of the Fermi level the density of states, per eV and atom and averaged over about 0.1 eV, is highest (1.65) at +1.25 eV. Within 1.5 eV of the Fermi level it is lowest (0.41) at the lower end of that range.", "The remaining notes are on the crystal's structure and ground state.", "The magnetic order is undecided, since the lowest states are too close to rank with confidence."]}, "run_times": {"this_property": ["Our DFT code, r²SCAN+rVV10 single point with density of states, 2 runs (10 atoms, 9×9×9 k-mesh, 17×17×17 k-mesh for the density of states, spin-polarised): 8.3 to 16 min each on 16 vCPUs (AMD EPYC).", "Of these, the runs added for the analysis of the shells (methods run: r²SCAN+rVV10) used 2.2 vCPU-hours.", "Of these, the runs added for the analysis of the Fermi level (methods run: r²SCAN+rVV10) used 4.3 vCPU-hours.", "A calculation may also rest on runs that weren't added for it."]}}